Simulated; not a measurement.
{"material": "amorphous SiO₂/largely crystalline HfO₂ with an oxide layer of V, at 10.9×10¹⁴ cations/cm²", "family": "thinner and thicker dipole layers between amorphous silica and largely crystalline hafnia", "design": {"dopant": "V", "codopant": null, "share": 50, "cations": 12}, "added_cations_1e14_per_cm2": {"V": 10.88}, "method": "Learned potentials made this structure. NEP89 quenched the two films, and PET-MAD relaxed them, and then, with every mass set to 25 u, melted the middle of the stack at 5000 K, held it at 3200 K for 4.5 ps, cooled it to 1400 K in 9 ps and then to 100 K, and relaxed it. r²SCAN at 500 eV (PAW, Γ point, dipole correction) then relaxed it for up to 12 steps, towards 0.12 eV/Å. Atoms tagged 0 stayed where the potentials put them, and those tagged 2 moved as one body. The undoped stacks' and crystalline oxides' values were calculated beforehand in the DFT code, with the same PAW files. A threshold shift is the vacuum step of a blank, which is the same stack with a layer of HfO₂, less this stack's. Each film's order is measured by the strongest Bragg peak of its outermost 12 cations, which is 1 in a perfect crystal. With only that many atoms, even a glass has a sizeable peak by chance. They are mostly atoms that are held during the melt, so either film can be less ordered nearer the layer. A cell counts only if a chain of bonds to oxygen joins the silica to the hafnia. By our own rule, a bond is within 1.25 times the sum of two covalent radii, or 3.1 Å for Ag, Cd, Hg, Tl, Pb, Bi and Po. This test wasn't applied to the blank's cells, or to those of the check against measurements. The blank's layer has as many cations as this one. What HSE06 adds to the blank is taken from a blank with eight.", "check_against_measurements": "At this dose the method failed its check. With La, Al and Y, mean shifts from the blank were 0.37 V off, where predicting no shift gives 0.29, though the three came out in the measured order. From the stack with no layer, which wasn't the check's zero, they were 0.20 V off. The measured values were interpolated or scaled from other doses, and the other elements and quantities are unchecked at this one. No measured shift was compared for V.", "limits": "There is no silicon channel, gate metal or fixed charge, and the layer was put at the interface by hand. The potentials have no explicit long-range electrostatics. PET-MAD's energies favour large dipoles more than r²SCAN's do, so it probably exaggerates differences between layers. The slab's free faces can set its gap. The melt's height is fixed by an assumed volume for each oxide, which the added thickness mostly repeats.", "zero_of_the_shifts": "The blank only adds HfO₂ to HfO₂, which should shift nothing, yet its vacuum step lies 0.41 ± 0.05 V from that of the stack with no layer, for an unknown cause. So the zero of these shifts is unsure by about that much, and those from the blank were mostly more negative than the measured ones.", "threshold_shift_of_all_cells_V": {"mean": -0.652, "standard_error": 0.079, "cells": 111, "mean_from_the_stack_with_no_layer": -0.259}, "r2SCAN": {"vacuum_step_hafnia_less_silica_eV": -1.029, "slab_gap_eV": 1.339, "highest_filled_state_shares": {"O": 0.94, "Si": 0.0, "Hf": 0.05, "V": 0.01}, "lowest_empty_state_shares": {"O": 0.22, "Si": 0.01, "Hf": 0.0, "V": 0.78}, "threshold_shift_V": -0.953, "largest_force_left_eV_per_angstrom": 0.082, "dopants": {"V": {"effective_coordination_number": 3.82, "oxygen_bond_angstrom": 1.724, "share_of_its_oxygens_on_Si": 0.15, "share_of_its_oxygens_on_Hf": 0.44}}, "strongest_Bragg_peak_of_the_outermost": {"Hf": 1.0, "Si": 0.66}, "fewest_bonds_to_cut_to_part_the_films": 5, "Si_O_Si_bridges": 45, "oxygens_on_one_Si": 6, "O_O_bonds": 0}, "structure_from_the_learned_potentials": {"cell_angstrom": [10.5, 10.5, 32.0], "elements": "O O O O Si O Si O O O O O Si O O Si Si Si O Si Si O O O Si O Si O O Si O O O Si O O O O O Si Si O O Si O O O O O Si Si O O O O O O Si Si O Si O O O Si Si O O Si O O Si O O Hf Hf O O O O O O O O O Hf Hf O Hf O Hf Hf Hf Hf O O Hf O Hf O O O O O O O O Hf Hf O Hf Hf Hf O O O Hf O O O O O O Hf O Hf O O O O O O Hf Hf O O O Hf O O O O Hf Hf O O V O V O O V O O O O V O O O O O O O O O O O O V O O V V O O O V O V V V V O O O", "tags": "101100001101111010111001000011101101111100010001011101000000111001010010112112121122211212111222212212111212222211222221211211111212212111122212111111111111111111111111111111111111111111", "positions_angstrom": [[4.143, 8.755, 9.554], [8.443, 6.073, 7.952], [6.27, 4.856, 12.275], [4.866, 9.334, 11.924], [9.724, 2.888, 8.434], [2.887, 0.908, 8.138], [4.263, 3.494, 7.106], [10.034, 6.24, 5.942], [0.311, 9.461, 10.428], [8.746, 0.591, 11.619], [4.219, 4.968, 6.439], [10.159, 6.556, 10.242], [3.481, 1.802, 9.398], [4.882, 6.327, 10.493], [1.349, 4.659, 11.059], [7.697, 0.242, 5.963], [2.417, 3.579, 11.6], [8.454, 5.959, 6.319], [6.959, 2.688, 10.669], [1.037, 6.244, 11.065], [4.842, 5.575, 11.932], [3.634, 6.554, 8.301], [2.22, 6.694, 6.136], [10.435, 1.927, 14.433], [1.938, 1.7, 7.052], [7.77, 4.581, 5.729], [6.352, 8.117, 6.223], [4.83, 7.526, 6.079], [7.854, 5.289, 10.33], [5.054, 9.812, 10.39], [8.763, 3.375, 11.986], [3.028, 2.708, 6.35], [8.888, 8.743, 9.02], [9.106, 5.643, 9.374], [8.655, 2.882, 7.246], [9.304, 1.924, 9.638], [8.396, 0.873, 15.515], [4.387, 6.788, 12.914], [2.498, 2.316, 10.592], [8.459, 2.046, 11.004], [7.491, 9.409, 8.606], [9.236, 10.458, 5.52], [0.541, 7.594, 8.037], [9.782, 9.81, 11.691], [6.641, 9.567, 5.491], [3.904, 3.24, 8.698], [10.012, 4.357, 9.068], [6.613, 9.78, 9.919], [6.643, 8.289, 7.806], [3.74, 7.201, 9.743], [7.399, 4.143, 11.375], [6.589, 7.931, 13.284], [7.672, 0.173, 7.598], [2.29, 7.078, 10.474], [0.144, 10.117, 7.805], [0.609, 8.67, 5.636], [5.844, 3.1, 6.935], [0.024, 8.908, 8.885], [0.727, 7.261, 6.437], [7.322, 1.73, 5.411], [8.161, 8.104, 13.412], [0.541, 7.28, 15.253], [2.736, 3.036, 18.929], [1.306, 0.767, 5.88], [0.179, 10.134, 6.174], [5.015, 8.287, 13.158], [0.671, 2.4, 7.852], [8.83, 6.67, 13.801], [3.73, 6.478, 6.703], [7.495, 7.1, 5.677], [4.55, 0.824, 10.107], [7.357, 3.101, 6.318], [6.033, 6.969, 21.172], [4.916, 1.808, 23.03], [7.436, 7.102, 26.161], [1.026, 3.797, 22.486], [3.76, 5.691, 20.045], [8.584, 1.852, 26.588], [5.333, 6.461, 18.046], [8.91, 3.603, 24.776], [7.357, 1.57, 22.162], [10.339, 9.058, 22.925], [3.334, 5.348, 26.586], [0.936, 3.599, 24.583], [0.897, 8.851, 26.541], [9.097, 0.4, 22.042], [4.804, 4.266, 19.109], [8.585, 8.85, 26.589], [6.122, 3.47, 22.332], [6.184, 3.604, 24.576], [3.815, 6.696, 21.892], [2.3, 1.37, 20.244], [0.375, 7.045, 22.355], [7.436, 3.602, 26.162], [3.34, 8.856, 26.585], [6.143, 8.853, 26.53], [4.776, 8.854, 25.055], [5.039, 3.182, 20.703], [10.027, 8.852, 25.066], [3.339, 1.852, 26.585], [4.5, 8.919, 18.033], [3.655, 3.602, 24.768], [0.794, 0.265, 21.19], [4.897, 5.283, 22.932], [2.255, 8.137, 22.434], [3.66, 7.103, 24.776], [4.234, 8.904, 14.434], [4.775, 1.854, 25.055], [7.439, 0.101, 26.162], [0.895, 1.854, 26.543], [10.027, 1.853, 25.068], [2.189, 3.601, 26.166], [5.818, 0.152, 22.383], [2.307, 2.476, 21.855], [8.908, 7.105, 24.77], [6.139, 5.353, 26.533], [2.189, 7.102, 26.166], [6.186, 7.101, 24.574], [0.938, 7.105, 24.582], [7.484, 4.693, 21.678], [3.659, 0.105, 24.769], [1.74, 5.58, 18.172], [7.839, 6.318, 16.744], [2.194, 0.102, 26.167], [0.396, 4.13, 20.558], [7.082, 7.607, 22.682], [2.124, 5.566, 22.364], [10.129, 1.943, 22.945], [8.764, 0.006, 20.131], [0.891, 5.356, 26.534], [0.1, 4.589, 14.617], [8.581, 5.355, 26.585], [4.773, 5.352, 25.057], [3.395, 7.121, 18.526], [6.143, 1.855, 26.529], [5.075, 8.726, 22.956], [10.15, 5.304, 23.034], [1.83, 10.028, 22.67], [7.607, 9.514, 22.565], [8.912, 0.102, 24.776], [0.938, 0.101, 24.586], [6.187, 0.101, 24.576], [7.582, 5.986, 20.141], [10.023, 5.355, 25.061], [8.526, 9.186, 14.595], [0.753, 6.794, 20.362], [1.879, 3.77, 17.63], [1.919, 2.895, 15.994], [9.808, 0.179, 14.677], [3.731, 8.172, 20.272], [5.221, 0.257, 16.204], [6.97, 10.247, 15.53], [3.806, 4.34, 11.871], [9.9, 9.168, 17.951], [5.894, 10.076, 20.371], [6.688, 4.586, 19.068], [1.059, 3.165, 14.528], [1.146, 0.628, 18.528], [8.818, 8.543, 11.998], [0.326, 3.55, 17.97], [7.697, 7.973, 19.156], [0.337, 10.178, 15.814], [3.437, 0.032, 21.41], [0.849, 6.698, 12.617], [6.425, 0.102, 14.086], [3.817, 0.688, 19.039], [3.372, 7.191, 16.397], [1.92, 2.974, 13.034], [3.805, 4.493, 17.143], [3.854, 5.634, 15.783], [2.849, 5.082, 14.641], [8.762, 7.103, 21.719], [4.207, 9.404, 16.171], [1.005, 9.748, 17.633], [7.432, 10.261, 17.643], [9.307, 5.686, 19.007], [6.288, 8.497, 16.021], [0.019, 6.319, 14.125], [5.553, 5.811, 15.364], [6.357, 6.829, 16.632], [0.371, 5.419, 19.442], [4.422, 9.738, 19.655], [8.34, 9.48, 18.782], [2.688, 9.981, 16.444], [0.048, 10.119, 13.101], [1.851, 8.522, 18.385]]}, "structure_after_r2SCAN": {"cell_angstrom": [10.5, 10.5, 32.0], "elements": "O O O O Si O Si O O O O O Si O O Si Si Si O Si Si O O O Si O Si O O Si O O O Si O O O O O Si Si O O Si O O O O O Si Si O O O O O O Si Si O Si O O O Si Si O O Si O O Si O O Hf Hf O O O O O O O O O Hf Hf O Hf O Hf Hf Hf Hf O O Hf O Hf O O O O O O O O Hf Hf O Hf Hf Hf O O O Hf O O O O O O Hf O Hf O O O O O O Hf Hf O O O Hf O O O O Hf Hf O O V O V O O V O O O O V O O O O O O O O O O O O V O O V V O O O V O V V V V O O O", "tags": "101100001101111010111001000011101101111100010001011101000000111001010010112112121122211212111222212212111212222211222221211211111212212111122212111111111111111111111111111111111111111111", "positions_angstrom": [[4.133, 8.737, 9.632], [8.443, 6.073, 7.952], [6.293, 4.79, 12.26], [4.975, 9.337, 11.974], [9.724, 2.888, 8.434], [2.887, 0.908, 8.138], [4.263, 3.494, 7.106], [10.034, 6.24, 5.942], [0.379, 9.439, 10.407], [8.853, 0.551, 11.631], [4.219, 4.968, 6.439], [10.171, 6.519, 10.269], [3.497, 1.789, 9.392], [4.938, 6.32, 10.477], [1.312, 4.578, 11.115], [7.697, 0.242, 5.963], [2.451, 3.543, 11.599], [8.454, 5.959, 6.319], [6.997, 2.611, 10.688], [1.047, 6.174, 11.088], [4.894, 5.554, 11.911], [3.634, 6.554, 8.301], [2.22, 6.694, 6.136], [10.706, 1.758, 14.549], [1.938, 1.7, 7.052], [7.77, 4.581, 5.729], [6.352, 8.117, 6.223], [4.83, 7.526, 6.079], [7.854, 5.232, 10.318], [5.075, 9.8, 10.426], [8.799, 3.338, 11.981], [3.028, 2.708, 6.35], [8.89, 8.75, 9.037], [9.104, 5.634, 9.378], [8.655, 2.882, 7.246], [9.325, 1.908, 9.632], [8.799, 0.64, 15.71], [4.519, 6.77, 12.919], [2.507, 2.298, 10.572], [8.511, 1.996, 11.017], [7.491, 9.409, 8.606], [9.236, 10.458, 5.52], [0.541, 7.594, 8.037], [9.896, 9.781, 11.704], [6.641, 9.567, 5.491], [3.904, 3.24, 8.698], [10.012, 4.357, 9.068], [6.622, 9.779, 9.92], [6.643, 8.289, 7.806], [3.757, 7.169, 9.757], [7.426, 4.078, 11.369], [6.758, 7.919, 13.258], [7.672, 0.173, 7.598], [2.315, 6.979, 10.49], [0.144, 10.117, 7.805], [0.609, 8.67, 5.636], [5.844, 3.1, 6.935], [0.024, 8.908, 8.885], [0.727, 7.261, 6.437], [7.322, 1.73, 5.411], [8.333, 8.002, 13.417], [0.633, 7.119, 15.268], [3.147, 2.68, 18.901], [1.306, 0.767, 5.88], [0.179, 10.134, 6.174], [5.178, 8.254, 13.172], [0.671, 2.4, 7.852], [8.93, 6.524, 13.767], [3.73, 6.478, 6.703], [7.495, 7.1, 5.677], [4.554, 0.805, 10.115], [7.357, 3.101, 6.318], [6.474, 6.6, 21.209], [5.376, 1.446, 23.058], [7.907, 6.748, 26.2], [1.38, 3.395, 22.506], [4.216, 5.338, 20.008], [9.055, 1.499, 26.627], [5.765, 6.262, 17.944], [9.381, 3.25, 24.814], [7.842, 1.21, 22.189], [10.804, 8.691, 22.956], [3.805, 4.995, 26.625], [1.407, 3.246, 24.622], [1.368, 8.498, 26.58], [9.562, 0.048, 22.06], [5.186, 3.841, 19.121], [9.056, 8.497, 26.628], [6.522, 3.144, 22.365], [6.656, 3.251, 24.615], [4.217, 6.298, 21.881], [2.692, 1.016, 20.243], [0.817, 6.672, 22.375], [7.907, 3.249, 26.201], [3.811, 8.502, 26.624], [6.614, 8.5, 26.569], [5.247, 8.501, 25.094], [5.477, 2.805, 20.716], [10.498, 8.499, 25.105], [3.81, 1.499, 26.624], [4.848, 8.626, 18.074], [4.126, 3.249, 24.807], [1.206, -0.069, 21.249], [5.346, 4.914, 22.946], [2.709, 7.762, 22.445], [4.131, 6.749, 24.814], [4.501, 8.85, 14.503], [5.246, 1.501, 25.094], [7.91, -0.252, 26.201], [1.366, 1.5, 26.582], [10.498, 1.5, 25.106], [2.66, 3.247, 26.204], [6.331, -0.187, 22.433], [2.726, 2.19, 21.786], [9.379, 6.752, 24.809], [6.61, 5.0, 26.572], [2.66, 6.749, 26.205], [6.657, 6.747, 24.613], [1.409, 6.752, 24.621], [7.924, 4.263, 21.631], [4.13, -0.248, 24.808], [2.117, 5.256, 18.204], [8.227, 6.159, 16.67], [2.665, -0.252, 26.206], [0.749, 3.814, 20.584], [7.514, 7.262, 22.714], [2.546, 5.195, 22.34], [10.601, 1.621, 22.972], [9.205, -0.354, 20.153], [1.362, 5.003, 26.573], [0.343, 4.444, 14.651], [9.052, 5.002, 26.624], [5.244, 4.998, 25.096], [3.809, 6.801, 18.507], [6.614, 1.502, 26.568], [5.561, 8.404, 22.994], [10.591, 4.949, 23.074], [2.259, 9.64, 22.699], [8.1, 9.156, 22.591], [9.383, -0.251, 24.815], [1.409, -0.252, 24.625], [6.658, -0.252, 24.615], [7.993, 5.622, 20.166], [10.494, 5.002, 25.1], [8.794, 9.015, 14.633], [1.152, 6.472, 20.375], [2.261, 3.478, 17.653], [2.277, 2.737, 15.962], [10.116, -0.03, 14.759], [4.145, 7.808, 20.281], [5.57, 0.078, 16.379], [7.311, 10.072, 15.666], [3.819, 4.359, 11.797], [10.254, 8.84, 17.894], [6.307, 9.729, 20.417], [7.026, 4.328, 19.026], [1.3, 3.011, 14.573], [1.494, 0.292, 18.577], [8.979, 8.488, 12.017], [0.719, 3.21, 18.004], [8.134, 7.655, 19.223], [0.734, 9.914, 15.792], [3.809, -0.352, 21.393], [0.913, 6.625, 12.651], [6.766, 0.073, 14.265], [4.242, 0.364, 19.076], [3.708, 6.928, 16.384], [2.076, 2.865, 13.034], [4.176, 4.272, 17.151], [4.234, 5.391, 15.766], [3.219, 4.867, 14.628], [9.18, 6.714, 21.758], [4.571, 9.229, 16.269], [1.382, 9.429, 17.646], [7.765, 9.94, 17.711], [9.695, 5.356, 18.984], [6.573, 8.318, 15.996], [0.112, 6.156, 14.147], [5.915, 5.601, 15.267], [6.722, 6.617, 16.535], [0.747, 5.093, 19.463], [4.813, 9.414, 19.745], [8.746, 9.151, 18.802], [3.037, 9.764, 16.561], [0.217, 10.066, 13.084], [2.215, 8.182, 18.388]]}, "notes_on_the_results": {"note": "This is one small cell. Its step scatters from cell to cell by 0.6 to 1.2 V, depending on the layer, so only the mean of many is a prediction. A state's shares are as the DFT code divides it among the atoms, and another division would give other shares. In 27 of the 111 cells in the mean, cutting 3 bonds or fewer would part the two films. The other 84 have a mean shift of −0.61 ± 0.08 V."}, "run_times": ["melt and quench of 2 cells with the learned potential PET-MAD, 64 runs (186 atoms): 2,496 to 8,073 s each on 4 vCPUs (AMD EPYC, Intel Xeon).", "r²SCAN relaxation, 127 runs (186 atoms): 136 to 1,476 s each on 16 vCPUs (AMD EPYC, Intel Xeon).", "HSE06 single point, 4 runs (186 atoms): 783 to 1,793 s each on 16 vCPUs (AMD EPYC, Intel Xeon)."]}